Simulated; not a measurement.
{"formula": "GaAl2N3", "space_group": "Cm", "property": "surface energy and band edges", "of": {"face": "(1 0 1)", "terminations": ["Al3N3, with Ga2AlN3 at 0.90 Å beneath it as cut", "Ga2AlN3, with Al3N3 at 0.90 Å beneath it as cut"]}, "method": {"name": "r²SCAN on a slab, with HSE06 for the band edges that are marked so", "program": "dft", "known_error": "In our tests on ten faces, ionisation energies were on average 0.4 eV off in HSE06 and 0.8 in r²SCAN, and up to 1.1 and 1.7 too low (MgO), and seven faces' affinities 0.3 and 0.4 eV off on average, and up to 0.9 and 1.2; the surface energy is untested."}, "notes": ["The band edges are the crystal's own, and leave out the face's states in the gap, which either side may hold.", "The cut breaks 8.4 Al–N (1.88 to 1.90 Å) and 4.2 Ga–N (1.93 to 1.94 Å) bonds per nm², for the two new faces together.", "The slab's two sides differ, so its energy and stress are their means, and any pair of numbers is in the order of the terminations.", "The slab is bare and stoichiometric. A learned potential (PET-OMat) chose its cut and starting positions, from which r²SCAN relaxed it, with its middle held. A reconstruction may have been missed.", "The remaining notes are on the crystal's structure and ground state.", "The gap in r²SCAN is typically 20 to 30% too narrow, by our tests."], "caution": "Some of these results are doubtful; see the notes after them.", "values": {"mean_surface_energy_J_per_m2": 2.22, "ionisation_energy_eV": [6.08, 6.15], "electron_affinity_eV": [2.2, 2.26], "ionisation_energy_hse06_eV": [6.58, 6.57], "electron_affinity_hse06_eV": [1.89, 1.89], "filled_surface_states_above_valence_top_eV": 0.36, "empty_surface_states_below_conduction_bottom_eV": 0.72, "mean_tensile_surface_stress_averaged_over_directions_N_per_m": -1.7, "outer_atoms_move_out_from_slab_middle_A": [{"N": 0.0, "Al": -0.28}, {"Ga": -0.23, "N": -0.08, "Al": -0.26}]}, "structure": {"cell": {"a": 11.475, "b": 3.131, "c": 7.414, "beta": 104.81}, "sites": [["Ga", "2a", 0, 0, 0], ["Ga", "2a", 0.3325, 0, 0.6641], ["Al", "2a", 0.0556, 0, 0.6086], ["Al", "2a", 0.3866, 0, 0.2773], ["Al", "2a", 0.6655, 0, 0.3325], ["Al", "2a", 0.7208, 0, 0.945], ["N", "2a", 0.1281, 0, 0.8691], ["N", "2a", 0.1785, 0, 0.4785], ["N", "2a", 0.4621, 0, 0.5367], ["N", "2a", 0.5144, 0, 0.1574], ["N", "2a", 0.7913, 0, 0.2067], ["N", "2a", 0.8451, 0, 0.8202]], "relaxed_in": "r²SCAN", "starting_structure": "a calculated one from the Materials Project", "slab": {"atoms": 72, "thickness_A": 16.3, "surface_cell": {"a": 3.13, "b": 15.17, "gamma": 90.0}}}, "ground_state": {"method": "r²SCAN", "program": "dft", "energy_above_hull_meV_per_atom": 6, "magnetic_order": "none"}, "notes_on_the_results": {"notes": ["The surface stress isn't converged with thickness: a thinner slab gives -1.3 N/m."]}, "run_times": {"this_property": ["The learned potential PET-OMat, first guess at the structure, which DFT may not use (12 atoms): 5 s on 4 vCPUs (AMD EPYC).", "The learned potential PET-OMat, screening and relaxations of candidate slabs, 4 runs (at most 128 atoms): from 47 s (1 face) to 11 min (14 faces) on 16 vCPUs (AMD EPYC), summing to 16 min.", "r²SCAN single point, 16 runs: from 10 s (24 atoms, 28 k-points, cell with vacuum) to 2.8 min (48 atoms, 126 k-points, cell with vacuum) on 16 vCPUs (AMD EPYC), summing to 13 min.", "r²SCAN single point, 7 runs: from 8 s (12 atoms, 108 k-points) to 54 s (48 atoms, 12 k-points, cell with vacuum) on 4 vCPUs, summing to 2.8 min.", "r²SCAN relaxation in a fixed cell, 2 runs (48 atoms, cell with vacuum): 58 s (6 k-points, 5 steps) and 65 s (12 k-points, 4 steps) on 4 vCPUs.", "r²SCAN relaxation in a fixed cell, 5 runs (cell with vacuum): from 14 s (24 atoms, 18 k-points, 6 steps) to 62 s (36 atoms, 84 k-points, 5 steps) on 16 vCPUs (AMD EPYC), summing to 2.7 min.", "r²SCAN single point with band energies, 2 runs (72 atoms, cell with vacuum): 69 s (14 k-points, bands at 23 k-points) and 81 s (12 k-points, bands at 29 k-points) on 16 vCPUs (AMD EPYC).", "r²SCAN single point with band energies, 2 runs (12 atoms, bands at 1 k-point): 7 s (48 k-points) and 7 s (60 k-points) on 4 vCPUs (AMD EPYC).", "HSE06 single point (12 atoms, 48 k-points): 13 s on 16 vCPUs (AMD EPYC).", "HSE06 single point, 3 runs (cell with vacuum): from 3.8 min (48 atoms, 4 k-points) to 7.6 min (48 atoms, 6 k-points) on 16 vCPUs (AMD EPYC), summing to 18 min.", "Together these used 14 vCPU-hours.", "These runs were for 5 cuts of its faces together."]}}